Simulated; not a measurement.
{"formula": "C21H14BrFO2S", "space_group": "P-1", "property": "refractive index and optical absorption", "method": {"name": "r²SCAN+rVV10 by independent particles, moved to HSE06's gap, without excitons, local fields, phonons or spin–orbit coupling", "program": "dft", "known_error": "In our tests on three crystals of molecules or rare-gas atoms the refractive index was 6 to 9% too high, partly because their relaxed cells are denser than the measured ones."}, "notes": ["Local fields, which are strong in a molecule or a molecular ion, would lower the index most along its bonds, and can halve the birefringence, though they hardly changed a carbonate's.", "The onsets rest on HSE06's gap, which is too narrow in such crystals, and leave out excitons, which lower a real edge and so take back much of that error, or reverse it. In our two tests, that gap lay 0.3 and 0.4 eV above the measured edge of absorption.", "Coordinates of k are in the reciprocal axes of the conventional cell.", "The remaining notes are on the crystal's structure and ground state.", "In a crystal of molecules, the gap in r²SCAN+rVV10 was typically 35 to 45% narrower than by G₀W₀ in our tests."], "values": {"refractive_index_at_long_wavelengths": 1.9, "electronic_permittivity": 3.61, "refractive_index_at_589_nm": 1.99, "refractive_index_at_589_nm_by_polarisation": {"at 34° from a": 1.72, "at 8° from b": 1.92, "at 31° from c": 2.3}, "birefringence_at_long_wavelengths": 0.45, "birefringence_at_589_nm": 0.577, "abbe_number": 11, "onset_of_direct_absorption_at_1_per_μm_eV": 3.34, "onset_above_band_gap_eV": 0.04, "onset_of_direct_absorption_at_10_per_μm_eV": 3.47, "direct_absorption_at_589_nm_per_μm": 0, "efficiency_of_an_ideal_solar_cell_0.5_μm_thick_by_direct_absorption_percent": 2.1}, "structure": {"cell": {"a": 7.803, "b": 10.533, "c": 11.032, "alpha": 73, "beta": 73.41, "gamma": 80.63}, "sites": [["C", "2i", 0.0354, 0.0802, 0.1097], ["C", "2i", 0.067, 0.943, 0.3611], ["C", "2i", 0.0883, 0.6542, 0.7261], ["C", "2i", 0.086, 0.5674, 0.6538], ["C", "2i", 0.0957, 0.0459, 0.6711], ["C", "2i", 0.1114, 0.9786, 0.797], ["C", "2i", 0.1508, 0.6045, 0.8377], ["C", "2i", 0.142, 0.4331, 0.6897], ["C", "2i", 0.1959, 0.0709, 0.1442], ["C", "2i", 0.2141, 0.001, 0.2683], ["C", "2i", 0.2018, 0.3841, 0.803], ["C", "2i", 0.2084, 0.469, 0.8783], ["C", "2i", 0.2728, 0.4235, 0.996], ["C", "2i", 0.2871, 0.6789, 0.2333], ["C", "2i", 0.3255, 0.4642, 0.1667], ["C", "2i", 0.3396, 0.3039, 0.0658], ["C", "2i", 0.3364, 0.5325, 0.2536], ["C", "2i", 0.3745, 0.3282, 0.1781], ["C", "2i", 0.3982, 0.4545, 0.3612], ["C", "2i", 0.4399, 0.252, 0.2852], ["C", "2i", 0.4473, 0.3188, 0.3745], ["H", "2i", 0.0244, 0.132, 0.0111], ["H", "2i", 0.0427, 0.7585, 0.6951], ["H", "2i", 0.08, 0.8883, 0.4583], ["H", "2i", 0.1561, 0.6717, 0.8939], ["H", "2i", 0.1377, 0.3687, 0.6302], ["H", "2i", 0.1782, 0.6993, 0.3145], ["H", "2i", 0.2102, 0.0911, 0.5982], ["H", "2i", 0.2367, 0.9713, 0.8239], ["H", "2i", 0.2454, 0.2791, 0.8313], ["H", "2i", 0.2463, 0.7235, 0.1424], ["H", "2i", 0.3431, 0.9914, 0.29], ["H", "2i", 0.4009, 0.7291, 0.2302], ["H", "2i", 0.4091, 0.501, 0.4339], ["H", "2i", 0.4858, 0.1478, 0.2968], ["O", "2i", 0.2645, 0.5211, 0.0572], ["O", "2i", 0.4513, 0.9146, 0.9293], ["S", "2i", 0.3848, 0.1495, 0.0248], ["Br", "2i", 0.4651, 0.7795, 0.477], ["F", "2i", 0.0265, 0.6158, 0.5444]], "relaxed_in": "r²SCAN+rVV10", "starting_structure": "a measured one from the Crystallography Open Database"}, "ground_state": {"method": "r²SCAN+rVV10", "program": "dft", "energy_above_hull_meV_per_atom": 246, "magnetic_order": "none"}, "notes_on_the_results": {"notes": ["Every transition is moved up by 0.63 eV, which makes the least direct gap 3.30 eV, as in HSE06. That is also its band gap.", "The transition across r²SCAN+rVV10's least direct gap, at the zone-boundary point k = (0, 0.5, 0), is forbidden or nearly so: its Kane energy 2|p|²/m is under 0.01 eV. The first transition at that point whose mean Kane energy is 1 eV or more lies 0.19 eV higher.", "Some polarisation reaches 1 per μm at 3.31 eV, and at 4.02 eV all of them do, a spread of 0.71 eV. The first polarisation lies at 42° from a and the last nearly perpendicular to the bc plane, 60° apart.", "Up to 10 eV, the mean ε₂, smoothed by 0.1 eV, has 6 peaks, of which the lowest in energy and the most prominent are 4.8 at 3.6 eV, 2.0 at 4.1 eV, 2.8 at 5.0 eV and 5.5 at 5.9 eV."]}, "run_times": {"this_property": ["HSE06 single point with band energies (80 atoms, 12 k-points, bands at 6 k-points): 45 s on 32 vCPUs (AMD EPYC).", "r²SCAN+rVV10 single point with independent-particle optics (80 atoms, 24 k-points, 327 bands, k·p interpolation between the k-points): 63 s on 16 vCPUs (AMD EPYC).", "r²SCAN+rVV10 single point with independent-particle optics (80 atoms, 24 k-points, 1 k-point for the optics, 113 empty bands): 44 s on 16 vCPUs (AMD EPYC).", "Together these used 53 vCPU-minutes."]}}